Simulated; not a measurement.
{"formula": "MnPuCl6", "space_group": "C2/m", "property": "electric field gradients and quadrupole couplings", "method": {"name": "r²SCAN+U+rVV10 (U = 1.7 eV on Mn)", "program": "dft", "known_error": "In our tests on 74 crystals, none a known magnet or with a U, 83 quadrupole couplings lay typically 10% from the measured ones, but small ones can be far off, and in four salts with nearly degenerate d orbitals Fe's Mössbauer splittings were mostly 1.6 to 3 times too large."}, "notes": ["The gradients are for atoms at rest. Vzz is the tensor's principal value of largest size. A coupling is the size of eQVzz/h, for the isotope's tabulated quadrupole moment Q (Stone, IAEA, INDC(NDS)-0833, 2021). A site's number counts its element's sites in the structure's order.", "Spin–orbit coupling is left out, which can move the gradients at and beside Pu. In our tests it moved some heavy elements' by next to nothing, and Bi's in Bi₂Se₃ by over half.", "The gradients are those of the magnetic state, whose order, uneven filling of the orbitals or slight distortion can give a site a gradient or an asymmetry that the structure's symmetry forbids. Where it makes a site's atoms differ, the largest is given. An NQR line leaves out the hyperfine field of that order, which would split it.", "The remaining notes are on the crystal's structure and ground state.", "A partly filled 5f shell has several states in r²SCAN, and a calculation can end in one that is up to 0.1 eV per atom above the lowest, with another gap and another ranking of the magnetic orders.", "r²SCAN puts the filled 5f levels of plutonium too high and the empty ones too low, so the real gap may be much wider than r²SCAN's, as it was by 1.5 to 2 eV in our tests of three dioxides.", "r²SCAN+U+rVV10 can choose the wrong magnetic order, or give one to a crystal that really has none."], "caution": "The crystal's structure or ground state is in some doubt; see the notes after the results.", "values": {"sites": {"Mn": {"Vzz_1e21_V_per_m2": 2.54, "asymmetry": 0.29, "isotope": "55Mn", "quadrupole_coupling_size_MHz": 20.3, "highest_NQR_line_MHz": 5.99}, "Pu": {"Vzz_1e21_V_per_m2": null}, "Cl1": {"Vzz_1e21_V_per_m2": 9.86, "asymmetry": 0.28, "Vzz_axis": "along its bonds to Mn and Pu", "isotope": "35Cl", "quadrupole_coupling_size_MHz": 19.5, "highest_NQR_line_MHz": 9.87}, "Cl2": {"Vzz_1e21_V_per_m2": -7.12, "asymmetry": 0.12, "Vzz_axis": "at 90° to its shortest bond (to Mn)", "isotope": "35Cl", "quadrupole_coupling_size_MHz": 14.1, "highest_NQR_line_MHz": 7.05}}}, "structure": {"cell": {"a": 6.386, "b": 10.85, "c": 6.368, "beta": 107.15}, "sites": [["Mn", "2a", 0, 0, 0], ["Pu", "2d", 0, 0.5, 0.5], ["Cl", "4i", 0.2493, 0, 0.7529], ["Cl", "8j", 0.2395, 0.1596, 0.2419]], "relaxed_in": "r²SCAN+U+rVV10 (U = 1.7 eV on Mn)", "starting_structure": "a calculated one from the Alexandria database"}, "ground_state": {"method": "r²SCAN+U+rVV10", "program": "dft", "energy_above_hull_meV_per_atom": 35, "magnetic_order": "antiferromagnetic"}, "notes_on_the_results": {"notes": ["In 10²¹ V/m², Vzz comes out as −26.7 (asymmetry 0.59) at Pu. That isn't given as a value, since the f shell may be partly filled, and this calculation can't be relied on for which of its orbitals are filled.", "By Löwdin's projections, Cl1's p orbital along the axis of Vzz holds 1.72 electrons, and the two across it 1.84 each on average; Cl2's p orbital along the axis of Vzz holds 1.86 electrons, and the two across it 1.76 each on average. These counts move charge from anions to cations, so they compare only between sites with like neighbours, and to about 0.03 electron. In our tests an imbalance of under 0.2 electron followed the gradient poorly.", "The remaining notes are on the crystal's structure and ground state.", "The ground state's moments on plutonium are the spins alone, without the orbital moments that spin–orbit coupling brings. The real moments on plutonium, and their order, may be quite different, or they may vanish."]}, "run_times": {"this_property": ["r²SCAN+U+rVV10 single point with electric field gradients (16 atoms, 96 k-points, spin-polarised): 55 s on 16 vCPUs (Intel Xeon).", "r²SCAN+U+rVV10 single point (16 atoms, 96 k-points, spin-polarised): 1.7 min on 16 vCPUs (Intel Xeon).", "Together these used 42 vCPU-minutes."]}}